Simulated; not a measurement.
{"formula": "C16H30CrO4P2", "space_group": "P-1", "property": "orbital make-up of the electronic states", "method": {"name": "r²SCAN+rVV10, with Löwdin's projections of the states", "program": "our DFT code", "known_error": "In our tests on 61 crystals, our DFT code and VASP agreed within 0.05 eV on a centre and 1 point on a share nine times in ten, but another choice of orbitals often changes a share by 10 to 60% of itself, and typically moves a centre by 0.1 eV, or by 0.3 for an early metal's d and 0.7 for a metal's p."}, "notes": ["Our DFT code projects the states on free atoms' orbitals, made orthogonal by Löwdin's method, and our own script averages over energy, so counts and shares are approximate.", "A shell's centre is the mean energy of the middle 80% of its filled states, over all its element's atoms, and its marks are the means around their 10% and 90% points. Its count includes its share of the bonds, so a formally empty shell has one too.", "Energies are from the valence-band top, and states are counted down to −12 eV. A shell may have gaps between its marks, so its centre is a mean and needn't be a level. Weight in a distant band can pull a mark far out, and the centre too.", "The shares of the highest filled and the lowest empty state are means over any states that are degenerate with them. Those within 0.3 eV can differ, since a flatter band nearby can outweigh that state.", "The rest of the states lies in shells that aren't named, such as most elements' outer s, or in no orbital, as between the atoms. Most metals' empty p shells aren't projected on, so their neighbours' counts and shares take in part of that weight.", "The remaining notes are on the crystal's structure and ground state.", "In a crystal of molecules, the gap in r²SCAN+rVV10 was typically 35 to 45% narrower than by G₀W₀ in our tests."], "caution": "Some of these results are doubtful; see the notes after them.", "structure": {"cell": {"a": 7.323, "b": 7.515, "c": 9.07, "alpha": 108.55, "beta": 96.24, "gamma": 91.55}, "sites": [["Cr", "1a", 0, 0, 0], ["H", "2i", 0.0139, 0.2243, 0.4014], ["H", "2i", 0.0844, 0.7525, 0.2812], ["H", "2i", 0.1063, 0.404, 0.3436], ["H", "2i", 0.122, 0.9456, 0.4568], ["H", "2i", 0.2174, 0.4611, 0.6245], ["H", "2i", 0.2619, 0.7549, 0.4307], ["H", "2i", 0.3032, 0.237, 0.583], ["H", "2i", 0.3024, 0.39, 0.0479], ["H", "2i", 0.3502, 0.5167, 0.2488], ["H", "2i", 0.3859, 0.8342, 0.2049], ["H", "2i", 0.4069, 0.4077, 0.5175], ["H", "2i", 0.4412, 0.0106, 0.3861], ["H", "2i", 0.4948, 0.1304, 0.0913], ["H", "2i", 0.4697, 0.527, 0.869], ["H", "2i", 0.4648, 0.7445, 0.7082], ["C", "2i", 0.081, 0.7576, 0.9533], ["C", "2i", 0.1436, 0.2851, 0.3832], ["C", "2i", 0.1548, 0.0492, 0.8663], ["C", "2i", 0.1901, 0.8423, 0.3699], ["C", "2i", 0.2752, 0.3506, 0.5348], ["C", "2i", 0.3259, 0.9377, 0.2984], ["C", "2i", 0.4022, 0.4125, 0.1514], ["C", "2i", 0.4353, 0.2306, 0.1872], ["P", "2i", 0.2251, 0.1106, 0.2138], ["O", "2i", 0.1311, 0.6067, 0.9212], ["O", "2i", 0.251, 0.0768, 0.7815]], "relaxed_in": "r²SCAN+rVV10", "starting_structure": "a measured one from the Crystallography Open Database"}, "values": {"filled_shells": {"Cr 3d": {"electrons_per_atom": 5.5, "centre_eV": -1.46, "lower_mark_eV": -6.2, "upper_mark_eV": 0.0}, "H 1s": {"electrons_per_atom": 0.7, "centre_eV": -5.66, "lower_mark_eV": -10.6, "upper_mark_eV": -3.3}, "C 2p": {"electrons_per_atom": 3.0, "centre_eV": -5.38, "lower_mark_eV": -8.0, "upper_mark_eV": -3.1}, "P 3p": {"electrons_per_atom": 2.6, "centre_eV": -3.92, "lower_mark_eV": -9.0, "upper_mark_eV": -1.8}, "O 2p": {"electrons_per_atom": 4.5, "centre_eV": -6.44, "lower_mark_eV": -9.1, "upper_mark_eV": -3.3}}, "shares_within_0.3_eV_of_the_valence_band_top_percent": {"Cr 3d": 63, "C 2p": 18, "O 2p": 15, "H 1s": 1, "the rest": 3}, "shares_within_0.3_eV_of_the_conduction_band_bottom_percent": {"C 2p": 62, "O 2p": 25, "P 3p": 3, "H 1s": 1, "the rest": 9}, "shares_of_the_highest_filled_state_percent": {"Cr 3d": 63, "C 2p": 18, "O 2p": 15, "H 1s": 1, "the rest": 3}, "shares_of_the_lowest_empty_state_percent": {"C 2p": 58, "O 2p": 23, "P 3p": 5, "H 1s": 3, "the rest": 12}}, "ground_state": {"method": "r²SCAN+rVV10", "program": "our DFT code", "energy_above_hull_meV_per_atom": 162, "magnetic_order": "none"}, "notes_on_the_results": {"notes": ["What a shell has below the lowest energy that is counted, as in the 2s bands of N, O and F, is left out, so its count can be short. That limit may run through a band here, so the marks and centres of H 1s may depend on it.", "The remaining notes are on the crystal's structure and ground state.", "Its volume ends 6% smaller than in the measured structure from which it began. The calculation leaves out thermal and zero-point expansion."]}, "run_times": {"this_property": ["Our DFT code, r²SCAN+rVV10 single point with density of states (53 atoms, 48 k-points, 448-point k-mesh for the density of states): 1.8 min on 16 vCPUs (AMD EPYC)."]}}